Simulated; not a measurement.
{"formula": "BaAg2SnTe3S", "space_group": "P1", "property": "piezoelectric response", "method": {"name": "r²SCAN+rVV10, from the Berry phases and stresses of strained cells, the Born charges and the vibrations at Γ, at 0 K, with the response to a field in r²SCAN", "program": "dft", "known_error": "In our tests of r²SCAN on three crystals like wurtzite, d₃₃ was 2 to 20% from the measured one, and a soft crystal's coefficients, or those whose electrons' and atoms' parts largely cancel, can be much further off."}, "notes": ["The coefficients are the independent ones of one domain, in Voigt's notation, with x along a and y in the plane of a and b. e is for a held strain, and d for a free crystal. Both change sign in the inverted crystal.", "The values leave out spin–orbit coupling.", "The remaining notes are on the crystal's structure and ground state.", "r²SCAN+rVV10 puts Cu's and Ag's filled d levels too high, so such a compound's gap is typically 0.6 to 1.1 eV too narrow, and can close."], "caution": "Some of these results are doubtful; see the notes after them.", "structure": {"cell": {"a": 6.912, "b": 6.779, "c": 6.979, "alpha": 109.98, "beta": 116.33, "gamma": 101.41}, "sites": [["Ag", "1a", 0, 0, 0], ["Ag", "1a", 0.3973, 0.4236, 0.1757], ["Ba", "1a", 0.1576, 0.7306, 0.502], ["Sn", "1a", 0.7132, 0.1859, 0.5116], ["Te", "1a", 0.0961, 0.5794, 0.9205], ["Te", "1a", 0.3243, 0.2535, 0.4969], ["Te", "1a", 0.6582, 0.1785, 0.0923], ["S", "1a", 0.7365, 0.8468, 0.5468]], "relaxed_in": "r²SCAN+rVV10", "starting_structure": "a calculated one from the Open Quantum Materials Database"}, "values": {"largest_longitudinal_e_C_per_m2": 0.4, "largest_longitudinal_d_pC_per_N": null, "largest_shear_d_pC_per_N": null, "size_of_hydrostatic_d_pC_per_N": 7.0, "largest_longitudinal_g_mV_m_per_N": 414, "largest_thickness_coupling_k2_percent": 2.9, "largest_shear_thickness_coupling_k2_percent": null, "largest_clamped_film_e31f_C_per_m2": 1.02, "largest_harvesting_figure_GPa": 6.0, "e_C_per_m2": {"e11": -0.34, "e12": 0.02, "e13": 0.27, "e14": 0.1, "e15": -0.16, "e16": -0.26, "e21": 0.14, "e22": -0.09, "e23": 0.15, "e24": 0.02, "e25": 0.08, "e26": 0.08, "e31": -0.03, "e32": 0.09, "e33": 0.17, "e34": -0.09, "e35": 0.07, "e36": 0.0}, "d_pC_per_N": null}, "ground_state": {"method": "r²SCAN+rVV10", "program": "dft", "energy_above_hull_meV_per_atom": 55, "magnetic_order": "none"}, "notes_on_the_results": {"notes": ["Elastic constants, with the atoms free and no field: C₁₁ = 46.8, C₁₂ = 22.1, C₁₃ = 24.7, C₂₂ = 51.3, C₂₃ = 20.9, C₃₃ = 50.5, C₄₄ = 15.0, C₅₅ = 14.1 and C₆₆ = 13.3 GPa, among others.", "The longitudinal e is largest in size along (x, y, z) = (0.97, 0.20, 0.13), at −0.40 C/m². Of that, +0.14 comes from the electrons with the atoms held, and −0.54 from the atoms' shifts.", "A plate's most nearly longitudinal thickness vibration has a coupling k² of up to 2.9%, with the plate's normal along (x, y, z) = (0.90, 0.43, 0.05). Along it, the static permittivity with the cell held is 14.6, and the stiffness against stretching is 33 GPa. A shear thickness vibration's k² is too unsure to count as a result, since a small error in the forces would change it by more than a quarter.", "In a film that its substrate holds in the plane, the transverse coefficient e₃₁,f, which is the charge on its faces for a stretch in the plane, is up to 1.02 C/m² in size, with the film's normal along (x, y, z) = (0.99, −0.12, −0.05). With that normal, e₃₁,f is +1.02 C/m² for a stretch along (x, y, z) = (0.10, 0.42, 0.90), against +0.18 for one across that. Of the +1.02, −0.32 comes from the electrons with the atoms held, and +1.34 from the atoms' shifts. The harvesting figure e₃₁,f²/ε is up to 6.0 GPa, with the normal along (x, y, z) = (−1.00, 0.09, 0.00), where e₃₁,f is 1.00 C/m² in size and the film's relative permittivity is 18.9.", "The strain coefficients d are too unsure to count one by one, since together they would change by more than a quarter with C₁₁, C₂₂, … C₆₆ each 1 GPa stiffer and the vibrations stiffer by their likely error. Most of that change comes from the elastic constants. So stiffened, the largest longitudinal d would be 52.3 pC/N and the largest shear coefficient would be 107 pC/N. A plate's largest voltage coefficient g is less sensitive, and is 414 mV m/N in size, with the field along (x, y, z) = (0.93, 0.35, 0.12). The hydrostatic coefficient, which is the polarisation that an equal pressure on all sides gives, is less sensitive, and is 7.0 pC/N in size.", "Those oversensitive figures came out as follows: the shear k² 31.2%, the largest longitudinal d 78.2 pC/N and the largest shear coefficient 163.5 pC/N.", "The remaining notes are on the crystal's structure and ground state.", "The crystal's relaxation moved far from the starting structure."]}, "run_times": {"this_property": ["r²SCAN+rVV10 finite-difference Γ-point phonons with their ground state (8 atoms, 180 k-points): 3.5 min on 16 vCPUs (AMD EPYC).", "r²SCAN DFPT permittivity and Born charges with their ground state (8 atoms, 180 k-points, further k-points of its own for the field's response): 5.4 min on 16 vCPUs (Intel Xeon).", "r²SCAN+rVV10 single point with Berry-phase polarisation, 13 runs (8 atoms, 7×7×7 k-mesh): 17 to 86 s each on 16 vCPUs, summing to 9.4 min.", "Together these used 4.9 vCPU-hours."]}}